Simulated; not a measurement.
{"formula": "Na3Sr3Bi2Sb", "space_group": "P-62m", "property": "electric field gradients and quadrupole couplings", "method": {"name": "r²SCAN+rVV10", "program": "dft", "known_error": "In our tests on 74 crystals, 83 quadrupole couplings of various elements lay typically 10% from the measured ones, and within 25% four times in five, though small ones can be far off."}, "notes": ["The gradients are for atoms at rest. Vzz is the tensor's principal value of largest size. A coupling is the size of eQVzz/h, for the isotope's tabulated quadrupole moment Q (Stone, IAEA, INDC(NDS)-0833, 2021, and for Bi arXiv:2503.19488). The gradients are calculated with harder PAW data than usual, which can change the gradients at elements other than Bi by about a tenth.", "Spin–orbit coupling is left out, which can move the gradients at and beside Bi and Sb. In our tests it moved some heavy elements' by next to nothing, and Bi's in Bi₂Se₃ by over half.", "The remaining notes are on the crystal's structure and ground state.", "The ground state's two gaps alone don't show whether spin–orbit coupling has inverted the bands.", "Without spin–orbit coupling, the gap in r²SCAN+rVV10 of a compound of Pb, Bi or Po can be far wider than the real one, as it is in PbTe and Bi₂Te₃.", "With spin–orbit coupling a gap in r²SCAN+rVV10 is usually too narrow, unless the bands are inverted, so it needn't be nearer the real one than the gap without."], "caution": "Some of these results are doubtful; see the notes after them.", "values": {"sites": {"Na": {"Vzz_1e21_V_per_m2": 0.35, "asymmetry": 0.96, "isotope": "23Na", "quadrupole_coupling_size_MHz": 0.87, "highest_NQR_line_MHz": 0.498}, "Sr": {"Vzz_1e21_V_per_m2": 3.97, "asymmetry": 0.12, "isotope": "87Sr", "quadrupole_coupling_size_MHz": 29.3, "highest_NQR_line_MHz": 4.88}, "Bi": {"Vzz_1e21_V_per_m2": -3.65, "asymmetry": 0.0, "Vzz_axis": "along c", "isotope": "209Bi", "quadrupole_coupling_size_MHz": 37.3, "highest_NQR_line_MHz": 6.21}, "Sb": {"Vzz_1e21_V_per_m2": -7.29, "asymmetry": 0.0, "isotope": "121Sb", "quadrupole_coupling_size_MHz": 95.7, "highest_NQR_line_MHz": 28.7}}}, "structure": {"cell": {"a": 8.302, "c": 4.904}, "sites": [["Na", "3f", 0.2383, 0, 0], ["Sr", "3g", 0.5854, 0, 0.5], ["Bi", "2c", "1/3", "2/3", 0], ["Sb", "1b", 0, 0, 0.5]], "relaxed_in": "r²SCAN+rVV10", "starting_structure": "a calculated one from the Open Quantum Materials Database"}, "ground_state": {"method": "r²SCAN+rVV10", "program": "dft", "energy_above_hull_meV_per_atom": 2, "magnetic_order": "none"}, "notes_on_the_results": {"notes": ["By Löwdin's projections, Bi's p orbital along the axis of Vzz holds 1.40 electrons, and the two across it 1.41 each on average. These counts move charge from anions to cations, so they compare only between sites with like neighbours, and to about 0.03 electron. In our tests an imbalance of under 0.2 electron followed the gradient poorly.", "Where the asymmetry is near 1, Vzz's sign and axis say little."]}, "run_times": {"this_property": ["r²SCAN+rVV10 single point with electric field gradients (9 atoms, 200 k-points, 800 eV cutoff): 77 s on 4 vCPUs (Intel Xeon).", "r²SCAN+rVV10 single point (9 atoms, 200 k-points): 31 s on 4 vCPUs (Intel Xeon).", "Together these used 7.2 vCPU-minutes."]}}